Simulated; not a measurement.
{"formula": "Ba4SrMn2O9", "space_group": "P321", "property": "electronic permittivity and Born charges", "method": {"name": "HSE06 perturbation theory, with the ions held, on the structure from r²SCAN+U (U = 1.7 eV on Mn), in its magnetic order", "program": "dft", "known_error": "In our tests of HSE06 on 15 magnetic insulators, beside four in which it gave no value or didn't finish, the electronic permittivity was typically 6% from the measured one, and no crystal's mean error was much over 10%, except in two compounds of Eu, whose values were 20 and 51% too high."}, "notes": ["The indices and the reflectance, at normal incidence, hold well below the gap and above the vibrations, and the polarisability is by Clausius and Mossotti's relation. A single permittivity is a mean over directions, and the single index and the reflectance follow from the mean electronic permittivity. The principal indices are listed lowest first, and the birefringence is their spread.", "Tensors have x along a and y in the plane of a and b, and a Born tensor is that of the atom at its site's listed position, with a row for each direction of the field. An element's sites are numbered in the structure's order.", "The structure's stability wasn't tested in HSE06.", "The remaining notes are on the crystal's structure and ground state.", "In our tests on oxides, the gap in r²SCAN with a U missed measured ones by 0.5 eV on average, and was about as often too wide as too narrow.", "r²SCAN+U can choose the wrong magnetic order, or give one to a crystal that really has none."], "values": {"electronic_permittivity": 4.27, "refractive_index": 2.07, "principal_refractive_indices": [2.027, 2.027, 2.142], "birefringence": 0.115, "reflectance_below_the_gap": 0.121, "electronic_polarisability_Å3_per_formula_unit": 31.0, "electronic_permittivity_tensor": [[4.11, 0, 0], [0, 4.11, 0], [0, 0, 4.59]], "born_charges_e": [{"site": "Ba1", "mean": 2.92, "tensor": [[2.74, 0, 0], [0, 3.35, 0.66], [0, 0.74, 2.67]]}, {"site": "Ba2", "mean": 2.75, "tensor": [[3.15, 0, 0], [0, 3.01, -0.53], [0, -0.6, 2.1]]}, {"site": "Ba3", "mean": 2.82, "tensor": [[3.24, -0.24, 0.21], [-0.19, 2.68, -0.21], [0.31, -0.21, 2.54]]}, {"site": "Sr1", "mean": 2.56, "tensor": [[1.72, 0, 0], [0, 1.72, 0], [0, 0, 4.23]]}, {"site": "Sr2", "mean": 2.5, "tensor": [[1.65, -0.01, 0], [0.01, 1.65, 0], [0, 0, 4.2]]}, {"site": "Mn1", "mean": 3.53, "tensor": [[3.0, -0.06, 0], [0.06, 3.0, 0], [0, 0, 4.59]]}, {"site": "Mn2", "mean": 3.53, "tensor": [[3.02, -0.02, 0], [0.02, 3.02, 0], [0, 0, 4.55]]}, {"site": "Mn3", "mean": 3.53, "tensor": [[2.92, -0.1, 0], [0.1, 2.92, 0], [0, 0, 4.75]]}, {"site": "O1", "mean": -2.23, "tensor": [[-2.74, 0, 0], [0, -1.38, 0.07], [0, 0.1, -2.58]]}, {"site": "O2", "mean": -2.36, "tensor": [[-2.06, 0.52, -0.37], [0.49, -2.46, 0.68], [-0.38, 0.77, -2.57]]}, {"site": "O3", "mean": -2.36, "tensor": [[-1.88, -0.49, 0.05], [-0.59, -2.45, -0.01], [0, -0.09, -2.74]]}, {"site": "O4", "mean": -2.33, "tensor": [[-2.6, 0.03, 0.75], [-0.06, -1.78, 0], [0.87, -0.04, -2.61]]}, {"site": "O5", "mean": -2.28, "tensor": [[-2.8, 0.13, -0.79], [0.09, -1.59, -0.01], [-0.79, -0.01, -2.45]]}]}, "structure": {"cell": {"a": 10.116, "c": 8.438}, "sites": [["Ba", "3e", 0.3612, 0, 0], ["Ba", "3f", 0.3257, 0, 0.5], ["Ba", "6g", 0.0305, 0.6919, 0.7386], ["Sr", "1a", 0, 0, 0], ["Sr", "2d", "1/3", "2/3", 0.2474], ["Mn", "2c", 0, 0, 0.3472], ["Mn", "2d", "1/3", "2/3", 0.591], ["Mn", "2d", "1/3", "2/3", 0.9], ["O", "3f", 0.8567, 0, 0.5], ["O", "6g", 0.007, 0.1628, 0.2221], ["O", "6g", 0.1801, 0.5261, 0.7467], ["O", "6g", 0.1835, 0.6807, 0.0254], ["O", "6g", 0.1833, 0.6769, 0.4681]], "relaxed_in": "r²SCAN+U (U = 1.7 eV on Mn)", "starting_structure": "a guess, made by putting other elements into another crystal's structure, and relaxing or resizing it with learned potentials"}, "ground_state": {"method": "r²SCAN+U", "program": "dft", "energy_above_hull_meV_per_atom": 0, "magnetic_order": "antiferromagnetic"}, "run_times": {"this_property": ["HSE06 single point (48 atoms, 9 k-points, spin-polarised): 2.2 min on 16 vCPUs (Intel Xeon).", "HSE06 DFPT permittivity and Born charges with their ground state (48 atoms, 9 k-points, further k-points of its own for the field's response, spin-polarised): 27 min on 32 vCPUs (Intel Xeon).", "Together these used 15 vCPU-hours."]}}